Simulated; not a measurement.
{"formula": "BaNb2O6", "space_group": "Pmma", "property": "lattice thermal conductivity", "of": {"temperature_K": 300}, "method": {"name": "harmonic phonons by finite displacements in r²SCAN", "program": "Our DFT code for the forces and phonopy 4.13 for the interpolation, with our own scripts for the force constants and sums", "known_error": "In our tests of r²SCAN, 11 of 136 crystals with a measured structure had an imaginary mode, and in 7 crystals whose lowest mode was at 20i to 73i cm⁻¹, VASP's lay within 9 cm⁻¹ of it."}, "notes": ["The remaining notes are on the crystal's structure and ground state.", "A real form can lie above another if it is made at high pressure or temperature. DFT can also misrank two forms, as r²SCAN puts rutile above anatase, and hcp Co above bcc.", "The gap in r²SCAN is typically 20 to 30% too narrow, by our tests."], "caution": "Some of these results are doubtful; see the notes after them.", "structure": {"cell": {"a": 10.503, "b": 3.924, "c": 6.163}, "sites": [["Ba", "2e", 0.25, 0, 0.1831], ["Nb", "4j", 0.0774, 0.5, 0.7147], ["O", "2b", 0, 0.5, 0], ["O", "2f", 0.25, 0.5, 0.8437], ["O", "4i", 0.0845, 0, 0.7205], ["O", "4j", 0.1077, 0.5, 0.3969]], "relaxed_in": "r²SCAN", "starting_structure": "a calculated one from the Materials Project"}, "values": {"conductivity_W_per_m_K": null}, "ground_state": {"method": "r²SCAN", "program": "our DFT code", "energy_above_hull_meV_per_atom": 36, "magnetic_order": "none"}, "notes_on_the_results": {"notes": ["No conductivity was calculated, since the Boltzmann equation needs every phonon to be real.", "There are imaginary modes at 8 of the 8 wavevectors that were calculated. The lowest calculated mode is 208i cm⁻¹ at Γ. It has 64% of its kinetic energy on O and 36% on Nb, and moves the atoms mostly along b. O moves furthest. So the crystal would distort at 0 K, unless zero-point motion prevents it. Heat can make such a structure stable, which harmonic phonons can't show.", "The remaining notes are on the crystal's structure and ground state.", "The crystal lies 36 meV per atom above another structure of this formula, a measured one (COD 1534920) in space group P2_1/c."]}, "run_times": {"this_property": ["Our DFT code, r²SCAN single point (18 atoms, 96 k-points): 19 s on 4 vCPUs (AMD EPYC).", "Our DFT code, r²SCAN single point, 83 runs: from 8 s (18 atoms, 96 k-points) to 44 s (36 atoms, 48 k-points) on 16 vCPUs, summing to 30 min.", "Our DFT code, r²SCAN DFPT permittivity and Born charges with their ground state (18 atoms, 60 k-points, further k-points of its own for the field's response): 26 s on 16 vCPUs (AMD EPYC).", "phonopy, phonon spectrum and thermal properties from given force constants (18 atoms): 3 s on 4 vCPUs (AMD EPYC).", "phonopy, phonon density of states from given force constants (18 atoms): 2 s on 4 vCPUs (AMD EPYC).", "Together these used 8.0 vCPU-hours."]}}